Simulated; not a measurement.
{"formula": "Ti5Al2Sn", "space_group": "I4/mmm", "property": "magnetic ordering temperature, exchange couplings and magnons", "method": {"name": "r²SCAN linear response, with a classical Monte Carlo", "program": "The DFT code and UppASD 6.0.2"}, "notes": ["The spins are turned slightly, with all the electrons free to relax, and the energy is mapped on E = −Σ J e·e over pairs of unit vectors, so a positive J favours parallel spins.", "The response is on a k-mesh of 675 points, with 92 empty bands and a smearing of 0.1 eV.", "The model leaves out anisotropy, which can hold a collinear order against a small gain.", "The Curie–Weiss temperature is much rougher than an ordering temperature, and can have the wrong sign where couplings compete.", "A coupling's neighbours are the number of such pairs that an atom of its first site has, on average.", "An element's sites are numbered as they come in the structure.", "The values leave out spin–orbit coupling."], "caution": "Some of these results are doubtful; see the notes after them.", "values": {"neel_temperature_K": null, "mean_field_temperature_K": null, "curie_weiss_temperature_K": -57, "model_keeps_the_order": false, "magnon_bandwidth_meV": null, "mean_spins_with_what_they_induce_μB": {"Ti2": 0.31}, "chief_couplings": [{"pair": "Ti2–Ti2", "distance_Å": 2.86, "neighbours": 4, "spins": "opposed", "J_meV": -1.07}, {"pair": "Ti2–Ti2", "distance_Å": 3.94, "neighbours": 1, "spins": "opposed", "J_meV": -0.4}, {"pair": "Ti2–Ti2", "distance_Å": 4.05, "neighbours": 2, "spins": "parallel", "J_meV": -2.83}, {"pair": "Ti2–Ti2", "distance_Å": 4.05, "neighbours": 2, "spins": "parallel", "J_meV": 1.81}, {"pair": "Ti2–Ti2", "distance_Å": 4.34, "neighbours": 1, "spins": "parallel", "J_meV": 2.62}, {"pair": "Ti2–Ti2", "distance_Å": 4.87, "neighbours": 4, "spins": "parallel", "J_meV": 1.24}, {"pair": "Ti2–Ti2", "distance_Å": 5.73, "neighbours": 4, "spins": "parallel", "J_meV": -1.8}, {"pair": "Ti2–Ti2", "distance_Å": 5.94, "neighbours": 2, "spins": "parallel", "J_meV": 3.81}, {"pair": "Ti2–Ti2", "distance_Å": 5.94, "neighbours": 2, "spins": "parallel", "J_meV": -3.0}, {"pair": "Ti2–Ti2", "distance_Å": 6.4, "neighbours": 8, "spins": "opposed", "J_meV": -0.75}]}, "structure": {"cell": {"a": 4.05, "c": 16.57}, "sites": [["Ti", "2a", 0, 0, 0], ["Ti", "8g", 0, 0.5, 0.1311], ["Al", "4e", 0, 0, 0.2489], ["Sn", "2b", 0, 0, 0.5]], "relaxed_in": "r²SCAN", "starting_structure": "a calculated one from the Alexandria database"}, "ground_state": {"method": "r²SCAN", "program": "dft", "energy_above_hull_meV_per_atom": 12, "magnetic_order": "antiferromagnetic", "kind_of_order_is_decided_in_this_method": false}, "notes_on_the_results": {"notes": ["With all its spins parallel, the crystal lies 3.0 meV per spin above this order in r²SCAN, which is far less than in the model. So its spins don't follow the model, and none of these values can be relied on.", "In this calculation it is a metal.", "All of one atom's couplings add up to: Ti2 +12.1 meV. In such a sum each counts as positive where it favours this order. The model fades them out between 7 and 14 Å, and each sum is of the faded ones, though the chief couplings are given whole. Couplings that aren't listed change these sums markedly. In the model, parallel spins lie 13 meV per spin above this order, with the structure held.", "Cooled in UppASD, the model ends in a spiral or canted state, 15 meV per spin below this order. That gain is 70.9% of the cooled state's energy. In that state the Ti2–Ti2 pairs at 5.73 Å that are parallel in this order have a mean cosine of −0.97, and the Ti2–Ti2 pairs at 5.94 Å that are parallel in this order have a mean cosine of +0.02.", "In a classical Monte Carlo (UppASD) the cooled state orders at 108 K, against 163 K in mean field. Since that state isn't the collinear order that was calculated, neither of its temperatures is given as a value. Couplings from small turns may not hold so far from the calculated order, so they suggest only that turning some spins would lower it. In one direction its order has next to no stiffness, since its layers or chains are hardly coupled or since couplings cancel, and a lone layer or chain of such spins never quite orders. So the Monte Carlo's figure is only an estimate: the temperature at which the order spreads across the finite sample that was simulated, or across one of its layers. Whether and where the real crystal orders would depend on its anisotropy and on quantum fluctuations, which are left out.", "The remaining notes are on the crystal's structure and ground state.", "The magnetic order is undecided, since the lowest states are too close to rank with confidence. DFT often gives a metal weak moments that the real one lacks, so this one's may not be real."]}, "run_times": {"this_property": ["r²SCAN single point (8 atoms, 100 k-points, spin-polarised, light settings): 8 s on 4 vCPUs (AMD EPYC).", "r²SCAN single point with exchange couplings (8 atoms, 675 k-points, spin-polarised): 20 min on 16 vCPUs (AMD EPYC).", "UppASD, classical Heisenberg Monte Carlo temperature scan with the model's ground state (4 spins and 660 couplings per cell, supercells of some thousands of spins): 1.7 min on 16 vCPUs (AMD EPYC).", "Together these used 5.9 vCPU-hours."]}}